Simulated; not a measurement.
{"material": "amorphous SiO₂/largely crystalline HfO₂ with an oxide layer of 50% Ce and 50% Sn", "family": "dipole layers between amorphous silica and largely crystalline hafnia", "design": {"dopant": "Sn", "codopant": "Ce", "share": 50}, "added_cations_1e14_per_cm2": {"Ce": 3.63, "Sn": 3.63}, "method": "Learned potentials made this structure. NEP89 quenched the two films, and PET-MAD relaxed them, and then, with every mass set to 25 u, melted the middle of the stack at 5000 K, held it at 3200 K for 4.5 ps, cooled it to 1400 K in 9 ps and then to 100 K, and relaxed it. r²SCAN at 500 eV (PAW, Γ point, dipole correction) then relaxed it for up to 12 steps, towards 0.12 eV/Å. Atoms tagged 0 stayed where the potentials put them, and those tagged 2 moved as one body. The undoped stacks' and crystalline oxides' values were calculated beforehand in the DFT code, with the same PAW files. A threshold shift is the vacuum step of a blank, which is the same stack with a layer of HfO₂, less this stack's.", "check_against_measurements": "This method missed its check: for six elements, differences between mean shifts were 0.32 V off, where 0.25 was allowed and predicting no change gives 0.44. That supports a large change's direction, and not its size. The other quantities are unchecked. No measured shift was compared for Ce. No measured shift was compared for Sn.", "limits": "There is no silicon channel, gate metal or fixed charge, and the layer was put at the interface by hand. The potentials have no explicit long-range electrostatics. PET-MAD's energies favour large dipoles more than r²SCAN's do, so it probably exaggerates differences between layers. The slab's free faces can set its gap. The melt's height is fixed by an assumed volume for each oxide, which the added thickness mostly repeats.", "note": "This is one small glass. Its step scatters from glass to glass by 0.6 to 1.2 V, depending on the layer, so only the mean of many is a prediction. A state's shares are as the DFT code divides it among the atoms, and another division would give other shares.", "zero_of_the_shifts": "The blank only adds HfO₂ to HfO₂, which should shift nothing, yet its vacuum step lies 0.26 ± 0.05 V from that of the stack with no layer, for an unknown cause. So the zero of these shifts is unsure by about that much, and those from the blank were mostly more negative than the measured ones.", "threshold_shift_of_all_cells_V": {"mean": -0.331, "standard_error": 0.055, "cells": 119, "mean_from_the_stack_with_no_layer": -0.073}, "r2SCAN": {"vacuum_step_hafnia_less_silica_eV": -1.338, "slab_gap_eV": 1.21, "highest_filled_state_shares": {"O": 0.95, "Si": 0.01, "Hf": 0.03, "Sn": 0.01, "Ce": 0.01}, "lowest_empty_state_shares": {"O": 0.04, "Si": 0.0, "Hf": 0.0, "Sn": 0.0, "Ce": 0.96}, "threshold_shift_V": -0.352, "largest_force_left_eV_per_angstrom": 0.441, "dopants": {"Ce": {"effective_coordination_number": 4.95, "oxygen_bond_angstrom": 2.241, "share_of_its_oxygens_on_Si": 0.24, "share_of_its_oxygens_on_Hf": 0.81}, "Sn": {"effective_coordination_number": 5.27, "oxygen_bond_angstrom": 2.038, "share_of_its_oxygens_on_Si": 0.29, "share_of_its_oxygens_on_Hf": 0.71}}, "Si_O_Si_bridges": 41, "oxygens_on_one_Si": 14, "O_O_bonds": 0}, "structure_from_the_learned_potentials": {"cell_angstrom": [10.5, 10.5, 29.0], "elements": "O O O O O O O O O Si O O Si Si O Si Si Si O O O O O O O Si O O O O O Si O O O O O O O O O O Si Si Si O Si O O O Si O O O Si Si O O Si Si Si O Si O Si Si O O Si O Si Si O Hf O O O O O O O Hf Hf O O O Hf Hf O Hf O O O Hf Hf O Hf O O O Hf O O O O O O Hf O O O O Hf O O Hf O Hf Hf O O O O Hf O Hf O O O O O Hf O Hf Hf O Hf Hf O Hf O Hf O O O O O O Sn Sn O O Ce O Sn O Ce O O O Sn O Ce O O O Ce O", "tags": "100100010010101110101101110110001101111000110010000000101110111110110000222121121221112121122211111112121211212221111122122112111222221221222122111111111111111111111111", "positions_angstrom": [[2.059, 2.501, 10.099], [7.977, 2.748, 6.753], [0.426, 9.484, 7.335], [4.257, 8.337, 10.201], [2.584, 2.646, 5.625], [4.185, 0.449, 6.086], [9.515, 9.741, 5.148], [1.696, 5.871, 9.808], [2.039, 4.202, 7.652], [7.746, 1.691, 7.948], [9.333, 0.985, 11.373], [6.371, 1.012, 7.491], [2.325, 1.054, 9.383], [0.568, 9.525, 5.709], [5.381, 7.802, 12.67], [5.287, 4.997, 9.556], [1.917, 5.925, 11.446], [9.56, 9.828, 8.123], [6.176, 10.094, 10.369], [1.297, 8.131, 5.211], [8.614, 5.873, 10.131], [3.794, 0.413, 9.545], [8.597, 4.931, 5.511], [0.185, 9.518, 12.3], [7.447, 2.222, 9.423], [1.211, 3.193, 11.318], [0.085, 3.268, 6.123], [9.099, 5.162, 12.885], [5.584, 6.134, 10.658], [8.351, 9.051, 7.367], [9.152, 0.88, 7.953], [5.559, 10.349, 6.744], [7.236, 4.526, 17.316], [0.728, 6.59, 12.283], [2.138, 6.81, 7.387], [1.364, 9.715, 14.577], [9.606, 9.427, 9.694], [7.699, 3.788, 11.432], [0.948, 2.151, 12.541], [9.245, 4.48, 8.095], [2.243, 1.184, 7.778], [7.773, 6.522, 7.462], [8.979, 4.821, 11.325], [1.39, 6.357, 16.913], [9.147, 3.828, 6.587], [1.614, 5.299, 5.328], [6.631, 2.815, 10.67], [8.038, 7.598, 5.126], [1.598, 0.23, 5.376], [6.657, 4.666, 8.722], [1.607, 3.85, 6.133], [4.051, 5.562, 8.645], [10.165, 6.702, 6.491], [6.602, 9.758, 5.604], [5.933, 0.167, 11.894], [1.216, 6.734, 6.052], [1.629, 10.288, 17.762], [4.317, 0.063, 12.056], [4.844, 9.669, 9.524], [2.69, 1.112, 6.208], [4.658, 7.279, 11.369], [3.265, 6.663, 11.842], [10.308, 10.273, 10.907], [1.25, 0.142, 10.2], [10.36, 9.462, 13.92], [8.066, 5.465, 8.643], [5.201, 3.534, 10.314], [6.733, 10.034, 13.127], [8.619, 6.443, 6.09], [5.19, 9.317, 7.976], [2.451, 5.576, 8.4], [8.099, 9.102, 5.755], [5.561, 3.887, 22.057], [4.091, 7.387, 23.444], [2.796, 2.14, 23.819], [0.996, 7.139, 15.574], [5.238, 9.137, 23.87], [6.756, 9.174, 20.122], [9.763, 0.744, 18.798], [8.091, 3.888, 21.867], [7.14, 5.714, 20.188], [6.678, 5.637, 22.348], [1.427, 2.14, 22.344], [1.361, 2.083, 20.287], [6.592, 1.494, 15.549], [9.398, 0.255, 14.341], [1.428, 9.139, 22.342], [5.518, 9.323, 17.924], [10.489, 2.137, 23.871], [2.768, 9.895, 16.154], [4.353, 6.674, 18.666], [2.797, 9.142, 23.817], [2.795, 5.643, 23.818], [4.091, 0.387, 23.447], [7.105, 3.941, 19.277], [8.721, 2.738, 15.116], [8.204, 0.565, 16.102], [6.322, 7.031, 15.351], [4.174, 2.228, 13.679], [4.206, 8.476, 16.602], [8.033, 0.338, 19.759], [2.841, 7.389, 21.86], [1.571, 9.089, 20.162], [5.236, 5.636, 23.87], [6.811, 7.674, 17.888], [8.046, 5.64, 23.824], [7.052, 2.099, 20.168], [8.274, 7.698, 16.296], [0.311, 3.889, 22.058], [9.418, 9.418, 16.779], [0.312, 7.389, 22.057], [10.49, 9.139, 23.87], [9.342, 7.388, 23.45], [9.51, 8.11, 14.274], [2.537, 1.509, 15.565], [7.941, 7.527, 19.65], [5.11, 4.237, 18.891], [4.687, 1.833, 15.591], [4.09, 3.886, 23.448], [8.091, 0.388, 21.865], [8.963, 5.907, 15.57], [8.047, 2.14, 23.825], [8.093, 7.387, 21.866], [1.995, 3.604, 16.154], [2.797, 5.575, 16.652], [6.679, 2.139, 22.35], [7.123, 0.238, 17.961], [2.191, 5.573, 20.134], [9.105, 3.585, 18.669], [2.841, 0.389, 21.861], [5.563, 0.389, 22.058], [9.344, 0.387, 23.448], [0.312, 0.388, 22.054], [1.426, 5.64, 22.344], [2.88, 7.479, 19.705], [5.238, 2.138, 23.874], [6.679, 9.138, 22.347], [0.067, 9.096, 18.463], [5.565, 7.388, 22.057], [9.341, 3.888, 23.451], [8.047, 9.141, 23.823], [9.192, 4.163, 16.55], [2.839, 3.889, 21.863], [10.488, 5.639, 23.872], [4.179, 9.162, 19.425], [10.24, 3.822, 10.93], [2.244, 3.152, 18.214], [2.145, 4.372, 11.872], [0.282, 2.491, 18.702], [10.43, 6.165, 14.087], [0.464, 5.072, 17.291], [4.123, 2.104, 20.124], [3.024, 0.547, 19.519], [4.245, 10.167, 14.672], [3.33, 3.911, 19.777], [1.531, 7.507, 18.095], [5.1, 5.762, 16.974], [7.068, 9.389, 15.78], [4.307, 0.483, 17.305], [0.762, 4.386, 14.753], [5.742, 8.747, 14.354], [4.191, 3.652, 16.126], [2.783, 0.881, 13.21], [9.294, 7.295, 18.154], [6.463, 1.722, 11.849], [9.262, 9.083, 19.981], [9.064, 2.21, 13.102], [0.168, 2.572, 16.727]]}, "structure_after_r2SCAN": {"cell_angstrom": [10.5, 10.5, 29.0], "elements": "O O O O O O O O O Si O O Si Si O Si Si Si O O O O O O O Si O O O O O Si O O O O O O O O O O Si Si Si O Si O O O Si O O O Si Si O O Si Si Si O Si O Si Si O O Si O Si Si O Hf O O O O O O O Hf Hf O O O Hf Hf O Hf O O O Hf Hf O Hf O O O Hf O O O O O O Hf O O O O Hf O O Hf O Hf Hf O O O O Hf O Hf O O O O O Hf O Hf Hf O Hf Hf O Hf O Hf O O O O O O Sn Sn O O Ce O Sn O Ce O O O Sn O Ce O O O Ce O", "tags": "100100010010101110101101110110001101111000110010000000101110111110110000222121121221112121122211111112121211212221111122122112111222221221222122111111111111111111111111", "positions_angstrom": [[2.119, 2.444, 10.158], [7.977, 2.748, 6.753], [0.426, 9.484, 7.335], [4.255, 8.345, 10.271], [2.584, 2.646, 5.625], [4.185, 0.449, 6.086], [9.515, 9.741, 5.148], [1.68, 5.834, 9.796], [2.039, 4.202, 7.652], [7.746, 1.691, 7.948], [9.279, 0.879, 11.34], [6.371, 1.012, 7.491], [2.325, 1.029, 9.366], [0.568, 9.525, 5.709], [5.236, 7.722, 12.764], [5.319, 5.064, 9.562], [2.058, 5.841, 11.389], [9.56, 9.828, 8.123], [6.22, 10.085, 10.278], [1.297, 8.131, 5.211], [8.647, 5.857, 10.118], [3.774, 0.37, 9.553], [8.597, 4.931, 5.511], [0.265, 9.455, 12.187], [7.448, 2.266, 9.416], [1.119, 3.115, 11.275], [0.085, 3.268, 6.123], [9.422, 5.192, 12.748], [5.797, 6.279, 10.519], [8.351, 9.051, 7.367], [9.152, 0.88, 7.953], [5.559, 10.349, 6.744], [7.608, 4.484, 17.146], [1.14, 6.76, 12.297], [2.138, 6.81, 7.387], [1.572, 9.776, 14.394], [9.581, 9.355, 9.669], [7.737, 3.807, 11.499], [0.848, 2.078, 12.496], [9.245, 4.48, 8.095], [2.243, 1.184, 7.778], [7.773, 6.522, 7.462], [9.056, 4.775, 11.261], [1.817, 6.343, 16.712], [9.147, 3.828, 6.587], [1.614, 5.299, 5.328], [6.668, 2.869, 10.682], [8.038, 7.598, 5.126], [1.598, 0.23, 5.376], [6.657, 4.666, 8.722], [1.607, 3.85, 6.133], [4.051, 5.562, 8.645], [10.165, 6.702, 6.491], [6.602, 9.758, 5.604], [6.042, 0.137, 11.806], [1.216, 6.734, 6.052], [1.888, 10.304, 17.55], [4.436, 0.106, 11.989], [4.843, 9.645, 9.521], [2.69, 1.112, 6.208], [4.763, 7.231, 11.337], [3.567, 6.229, 11.587], [10.301, 10.218, 10.847], [1.186, 0.143, 10.088], [10.567, 9.448, 13.803], [8.066, 5.465, 8.643], [5.246, 3.632, 10.402], [6.871, 9.899, 12.955], [8.619, 6.443, 6.09], [5.19, 9.317, 7.976], [2.451, 5.576, 8.4], [8.099, 9.102, 5.755], [5.892, 3.85, 21.825], [4.422, 7.351, 23.213], [3.127, 2.104, 23.588], [1.393, 7.148, 15.397], [5.569, 9.101, 23.638], [7.094, 9.084, 19.946], [9.789, 0.855, 18.287], [8.422, 3.852, 21.635], [7.497, 5.709, 19.98], [7.009, 5.601, 22.116], [1.758, 2.104, 22.113], [1.592, 1.912, 20.052], [6.952, 1.384, 15.187], [9.572, 0.196, 14.257], [1.759, 9.103, 22.11], [5.73, 9.058, 17.73], [10.82, 2.101, 23.639], [2.998, 9.907, 15.91], [4.809, 6.98, 18.302], [3.128, 9.106, 23.585], [3.126, 5.607, 23.586], [4.422, 0.351, 23.215], [7.515, 3.933, 19.116], [9.029, 2.677, 15.122], [8.486, 0.489, 16.117], [6.672, 6.925, 15.212], [4.392, 2.373, 13.585], [4.559, 8.454, 16.112], [8.271, 0.289, 19.521], [3.172, 7.353, 21.628], [1.891, 9.024, 19.93], [5.567, 5.6, 23.638], [7.245, 7.627, 17.711], [8.377, 5.604, 23.592], [7.378, 2.082, 19.932], [8.606, 7.654, 16.099], [0.642, 3.853, 21.826], [9.726, 9.355, 16.596], [0.643, 7.353, 21.825], [10.821, 9.102, 23.638], [9.673, 7.352, 23.218], [9.793, 8.065, 14.193], [2.835, 1.518, 15.432], [8.335, 7.498, 19.453], [5.491, 4.352, 18.711], [5.044, 1.724, 15.417], [4.421, 3.85, 23.216], [8.422, 0.352, 21.634], [9.323, 5.859, 15.416], [8.379, 2.104, 23.593], [8.424, 7.351, 21.634], [2.38, 3.589, 16.012], [3.222, 5.55, 16.466], [7.01, 2.103, 22.118], [7.274, 0.092, 17.787], [2.648, 5.574, 19.858], [9.515, 3.656, 18.536], [3.172, 0.353, 21.629], [5.894, 0.353, 21.826], [9.675, 0.351, 23.217], [0.644, 0.352, 21.822], [1.758, 5.604, 22.112], [3.277, 7.494, 19.486], [5.569, 2.101, 23.643], [7.01, 9.102, 22.115], [0.426, 8.993, 18.245], [5.896, 7.351, 21.825], [9.672, 3.852, 23.22], [8.378, 9.105, 23.591], [9.602, 4.16, 16.419], [3.17, 3.853, 21.631], [10.82, 5.603, 23.64], [4.491, 9.217, 19.303], [10.198, 3.699, 10.738], [2.594, 3.106, 18.069], [1.996, 4.308, 11.888], [0.584, 2.411, 18.483], [10.778, 6.148, 13.962], [0.886, 5.09, 17.148], [4.486, 2.119, 19.924], [3.359, 0.565, 19.264], [4.486, 10.32, 14.501], [3.73, 3.908, 19.55], [1.979, 7.52, 17.858], [5.534, 5.623, 16.704], [7.369, 9.31, 15.604], [4.578, 0.366, 17.13], [1.136, 4.404, 14.646], [5.891, 8.718, 14.322], [4.617, 3.559, 16.054], [2.954, 1.095, 13.066], [9.724, 7.236, 17.984], [6.555, 1.702, 11.814], [9.606, 9.152, 19.718], [8.936, 2.022, 13.095], [0.58, 2.604, 16.542]]}, "run_times": ["melt and quench of 2 cells with the learned potential PET-MAD, 64 runs (168 atoms): 2,200 to 5,643 s each on 4 vCPUs (AMD EPYC, Intel Xeon).", "r²SCAN relaxation, 127 runs (168 atoms): 482 to 7,716 s each on 16 vCPUs (AMD EPYC, Intel Xeon).", "HSE06 single point, 4 runs (168 atoms): 494 to 1,278 s each on 16 vCPUs (AMD EPYC, Intel Xeon)."]}